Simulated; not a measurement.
{"fragment": "CH3C(O)2CHC(CH3)O", "formula": "C5H7O3", "face": "Mo(110)", "about": "Part of a network of reactions for the thermal atomic layer deposition of Mo on itself. The slab was cut from the crystal at rev-vdW-DF2's lattice (a = 3.149 Å), and is 6.7 Å thick, with its lowest 50% of atoms held. In rev-vdW-DF2's tests of this slab with Cl, CO and an adatom, a finer k-mesh than the energies' moved an energy of adsorption by up to 0.03 eV (1.5%), a wider cell (where the site was the same) by 0.02 eV (0.8%), and more held layers by 0.02 eV (0.9%), where the percentages are of those energies' mean size. ", "method": "Plane-wave PAW DFT. rev-vdW-DF2 made the structures and vibrations, from starts that learned potentials proposed, and r²SCAN+rVV10, optB88-vdW and RPBE are single points on those structures. optB88-vdW is close kin to rev-vdW-DF2, so their agreement shows little, and RPBE has no dispersion, so it binds large fragments too weakly. A star marks what is adsorbed. Each fragment is alone in its cell on a clean face, where a film that grows is crowded and rough. Energies are electronic, with no zero-point energy unless they say so. The slab is Mo64, with its lowest 32 atoms held, in a cell of 1.12 nm² by 25 Å, with a dipole correction. Its k-mesh is 2×2 shifted for structures and 3×3 for energies, which are extrapolated from a Gaussian smearing of 0.2 eV. Each energy had a search for lower electronic states. rev-vdW-DF2's also tested for a magnet, and the other methods have spin only where it found one. Free molecules and solids were relaxed in rev-vdW-DF2 too, in cells and meshes of their own, and each method has one cutoff for them and the slab. Atoms count as bonded within 1.22 times the sum of their covalent radii plus 0.1 Å, and hollows of different stacking aren't told apart. Wavenumbers are with the slab held still, so by the reduced mass the stretch of a bond to one of its atoms is too low, by up to about half where that atom is much the lighter.", "search": "The learned potential PET-MAD relaxed 112 starts, which were made by docking it at random sites. It then tried 96 changes to the lowest. Another learned potential relaxed 144 more starts. DFT relaxed 5 of the proposed structures.", "known_errors": ["Against 9 binding energies of H, O and small molecules on Ru, Rh and Ir, derived from measurements, the mean absolute error was 0.33 eV (29% of the mean size) in rev-vdW-DF2, 0.49 (43%) in r²SCAN+rVV10, 0.33 (29%) in optB88-vdW and 0.29 (25%) in RPBE. In rev-vdW-DF2, all of them were too strong. RPBE's error is mostly that of NH₃ and two alkanes, which it binds too weakly or not at all. In rev-vdW-DF2, 7 differences between them of over 0.2 eV (0.61 on average) were 25% off, and 100% had the right sign. So rev-vdW-DF2 missed our pass mark (0.2 eV and 25%, with differences under 50% off and 85% right in sign). Trends between faces are barely tested. No measured case had a halogen, a precursor or a large ligand, or was on Mo or a compound.", "A random 75 early fragments were searched again, about three times as hard and from another seed. In rev-vdW-DF2 that found a state over 0.1 eV lower (3% of a mean formation energy) in 6 of them, by at most 0.8 eV. The larger ones among them had had about 50 to 65 starts on PET-MAD, where later ones have 112."], "first_starts_that_became_something_else_on_PET-MAD": {"acac* + O*": 37, "cyclo[C(CH3)(CHC(CH3)(O))OO]*": 2, "CH3C(O)CHOC(CH3)O*": 1, "cyclo[C(CH3)(O)CH(C(CH3)(O))O]*": 1}, "formation_energy_eV": {"reaction": "5 CH4(g) + 3 H2O(g) → CH3C(O)2CHC(CH3)O* + 9.5 H2(g)", "rev-vdW-DF2": 1.72, "r²SCAN+rVV10": 2.0, "optB88-vdW": 1.56, "RPBE": 4.84, "range": "3.28 eV, 130% of their mean size (0.44 eV without RPBE)", "signs": "agree"}, "in_rev-vdW-DF2": {"bonded": "C to 2 Mo (×2); O to 2 Mo (×2); O to 3 Mo", "bonds_to_the_slab_Å": {"C5–Mo(s)": [2.32, 2.58], "O6–Mo(s)": [2.1, 2.18], "C7–Mo(s)": [2.31, 2.58], "O14–Mo(s)": [2.14, 2.17, 2.2], "O15–Mo(s)": [2.15, 2.2]}, "own_bonds_Å": {"C1–C5": 1.51, "C5–O6": 1.43, "C5–C7": 1.51, "C7–C9": 1.51, "C9–C10": 1.5, "C9–O14": 1.52, "C9–O15": 1.41}, "bader_charge_e": -2.34, "bader_charges_e": {"C1": 0.03, "C5": 0.22, "O6": -1.07, "C7": -0.33, "C9": 0.81, "C10": 0.04, "O14": -1.09, "O15": -1.08}, "work_function_eV": {"clean": 4.84, "with_it": 4.14}, "d_band_centre_of_the_bonded_atoms_when_clean_eV": -0.21, "largest_move_of_a_slab_atom_Å": 0.23, "wavenumbers_cm-1": "119 127 151 196 197 219 238 243 266 311 337 380 393 440 471 491 527 545 583 653 743 826 865 907 931 1013 1028 1080 1092 1146 1164 1252 1344 1355 1419 1421 1425 1430 2873 2899 2955 2983 3027 3033 3037", "poses_and_their_eV_above_it_on_the_structures_mesh": [["C to 2 Mo (×2); O to 2 Mo (×2); O to 3 Mo", 0.0], ["C to 2 Mo; O to 2 Mo (×3); C to 1 Mo (×2)", 0.02], ["C to 1 Mo (×2); O to 2 Mo (×3); C to 2 Mo", 0.03], ["C to 1 Mo; O to 3 Mo (×2); C to 2 Mo; O to 2 Mo", 0.08], ["C to 2 Mo (×2); O to 3 Mo; O to 2 Mo (×2)", 0.18]], "structure_Å": "C1 0.00 0.00 3.23; H2 0.90 -0.62 3.11; H3 -0.86 -0.67 3.39; H4 0.13 0.63 4.13; C5 -0.20 0.88 2.02; O6 0.99 1.59 1.70; C7 -1.36 1.85 2.00; H8 -1.13 2.76 2.59; C9 -2.71 1.26 2.31; C10 -3.28 1.33 3.70; H11 -2.63 0.78 4.39; H12 -4.28 0.88 3.72; H13 -3.34 2.38 4.03; O14 -3.65 2.01 1.38; O15 -2.74 -0.04 1.75; Mo(s) 1.43 0.29 0.11; Mo(s) -1.27 0.09 0.12; Mo(s) 0.48 2.93 0.06; Mo(s) -2.15 2.89 0.09; Mo(s) -4.09 0.26 0.11; Mo(s) -5.05 2.92 0.03"}, "run_times": ["a search for a fragment's poses with the learned potential PET-MAD (79 atoms): 512 s on 16 vCPUs (Intel Xeon).", "relaxations with a learned potential, and not DFT (79 atoms): 20 s on one shared H100.", "rev-vdW-DF2 relaxation of a slab, 6 runs (64 to 79 atoms): 29 to 387 s each on 16 vCPUs (AMD EPYC, Intel Xeon).", "rev-vdW-DF2 single point on a slab, with a search for lower electronic states, 4 runs (64 to 79 atoms): 20 to 2,703 s each on 16 vCPUs (AMD EPYC, Intel Xeon).", "r²SCAN+rVV10 single point on a slab, with a search for lower electronic states, 2 runs (64 to 79 atoms): 166 to 254 s each on 16 vCPUs (AMD EPYC).", "optB88-vdW single point on a slab, with a search for lower electronic states, 2 runs (64 to 79 atoms): 41 to 125 s each on 16 vCPUs (AMD EPYC, Intel Xeon).", "RPBE single point on a slab, with a search for lower electronic states, 2 runs (64 to 79 atoms): 45 to 104 s each on 16 vCPUs (AMD EPYC, Intel Xeon).", "rev-vdW-DF2 force constants of an adsorbate by finite differences in the DFT code, 3 runs (79 atoms): 480 to 714 s each on 16 vCPUs (AMD EPYC, Intel Xeon)."]}